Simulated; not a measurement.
{"formula": "SrCa4Rh", "space_group": "Immm", "property": "Bader charges", "method": {"name": "r²SCAN, with Bader's analysis of the density", "program": "our DFT code", "known_error": "In our tests on over 100 crystals, our DFT code's and VASP's mean charges of an element differed by 0.01 e in the median, and by about 0.3 e at most, in perchlorates, where our DFT code's match a calculation with all the electrons."}, "notes": ["Sites are numbered by element in the order of the structure's list, and are given only where an element's atoms differ by 0.05 e or more.", "A Bader charge is not an oxidation state: in a salt it's usually smaller, and in an alloy it also counts how the atoms share the space.", "Our own script averages the atoms' charges, and gives any maximum of the density on a bond between two like atoms of a non-metal or metalloid to those atoms.", "Electrons between the atoms, as in an electride, count as an atom's unless the density has a maximum there."], "values": {"mean_charges_e": {"Sr": 0.67, "Ca": 0.69, "Rh": -3.43}, "charges_of_unlike_sites_e": {"Ca1": 0.45, "Ca2": 0.65, "Ca3": 0.83}, "mean_basin_volumes_Å3": {"Sr": 40.7, "Ca": 31.2, "Rh": 63.6}}, "structure": {"cell": {"a": 6.415, "b": 7.959, "c": 17.934}, "sites": [["Sr", "4i", 0, 0, 0.2054], ["Ca", "4g", 0, 0.2218, 0], ["Ca", "4j", 0.5, 0, 0.3521], ["Ca", "8l", 0, 0.2395, 0.4014], ["Rh", "4f", 0.2724, 0.5, 0]], "relaxed_in": "r²SCAN", "starting_structure": "a calculated one from the Alexandria database"}, "ground_state": {"method": "r²SCAN", "program": "our DFT code", "energy_above_hull_meV_per_atom": 39, "magnetic_order": "none"}, "run_times": {"this_property": ["Our DFT code, r²SCAN single point with Bader charges (12 atoms, 200 k-points): 17 s on 16 vCPUs (AMD EPYC)."]}}